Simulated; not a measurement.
{"formula": "Cs4Rb3KH8", "space_group": "R-3m", "property": "electric field gradients and quadrupole couplings", "method": {"name": "r²SCAN+rVV10", "program": "dft", "known_error": "In our tests on 74 crystals, 83 quadrupole couplings of various elements lay typically 10% from the measured ones, and within 25% four times in five, though small ones can be far off."}, "notes": ["The gradients are for atoms at rest. Vzz is the tensor's principal value of largest size. A coupling is the size of eQVzz/h, for the isotope's tabulated quadrupole moment Q (Stone, IAEA, INDC(NDS)-0833, 2021). A site's number counts its element's sites in the structure's order.", "Our tests had no ²H.", "The remaining notes are on the crystal's structure and ground state.", "The gap in r²SCAN+rVV10 is typically 20 to 30% too narrow, by our tests."], "structure": {"cell": {"a": 8.551, "c": 21.273}, "sites": [["Cs", "3a", 0, 0, 0], ["Cs", "9e", 0.5, 0, 0], ["Rb", "9d", 0.5, 0, 0.5], ["K", "3b", 0, 0, 0.5], ["H", "6c", 0, 0, 0.2446], ["H", "18h", 0.1638, 0.8362, 0.5767]], "relaxed_in": "r²SCAN+rVV10", "starting_structure": "a calculated one from the Alexandria database"}, "values": {"sites": {"Cs1": {"Vzz_1e21_V_per_m2": -4.62, "asymmetry": 0.0, "isotope": "133Cs", "quadrupole_coupling_size_MHz": 0.384, "highest_NQR_line_MHz": 0.082}, "Cs2": {"Vzz_1e21_V_per_m2": -5.93, "asymmetry": 0.29, "isotope": "133Cs", "quadrupole_coupling_size_MHz": 0.492, "highest_NQR_line_MHz": 0.105}, "Rb": {"Vzz_1e21_V_per_m2": 2.14, "asymmetry": 0.43, "isotope": "87Rb", "quadrupole_coupling_size_MHz": 6.91, "highest_NQR_line_MHz": 3.56}, "K": {"Vzz_1e21_V_per_m2": 0.58, "asymmetry": 0.0, "Vzz_axis": "along c", "isotope": "39K", "quadrupole_coupling_size_MHz": 0.845, "highest_NQR_line_MHz": 0.423}, "H1": {"Vzz_1e21_V_per_m2": 0.0}, "H2": {"Vzz_1e21_V_per_m2": -0.009, "asymmetry": 0.29, "isotope": "2H", "quadrupole_coupling_size_MHz": 0.0006, "highest_NQR_line_MHz": 0.0005}}}, "ground_state": {"method": "r²SCAN+rVV10", "program": "dft", "energy_above_hull_meV_per_atom": 12, "magnetic_order": "none"}, "notes_on_the_results": {"notes": ["At H1, Vzz is under 0.005 in size, and is counted as zero."]}, "run_times": {"this_property": ["r²SCAN+rVV10 single point with electric field gradients (16 atoms, 108 k-points): 19 s on 4 vCPUs (Intel Xeon)."]}}